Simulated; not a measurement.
{"formula": "Rb6PuI8", "space_group": "R-3", "property": "magnetic ground state among collinear orders", "method": {"name": "r²SCAN+U (U = 1 eV on Pu)", "program": "dft", "known_error": "Our tests don't give its error for the magnetic order of a compound of Np or Pu, and it can choose the wrong order, or give one to a crystal that really has none."}, "notes": ["The moments are spins alone, and a site's is that within a sphere whose radius is about 0.4 of its atom's shortest bond.", "The values with spin–orbit coupling rest on a further run, with no atom moved and the spins started along c. All the others leave it out. A small change in an actinide's spin doesn't show that the coupling matters little.", "In our tests, r²SCAN+U put plutonium's dihalides, Pu₂Cl₅ and Pu₂Br₅ 40 to 110 meV per atom below mixtures of the metal and the trihalide. That is doubtful, since a study of the phase diagram of Pu and PuCl₃ found no lower chloride (Los Alamos report LADC-5728).", "The moments on plutonium are the spins alone, without the orbital moment, which opposes the spin and is usually as large or larger. The real moments on plutonium, and their order, may be quite different, or they may vanish. With five 5f electrons plutonium's real moment is about 1 μB at most, and with six it is zero, so a larger spin here doesn't mean a larger real moment.", "The ground state's two gaps alone don't show whether spin–orbit coupling has inverted the bands.", "With spin–orbit coupling a gap in r²SCAN+U is usually too narrow, unless the bands are inverted, so it needn't be nearer the real one than the gap without."], "caution": "Some of these results are doubtful; see the notes after them.", "structure": {"cell": {"a": 10.816, "c": 21.615}, "sites": [["Rb", "18f", 0.0152, 0.4019, 0.9213], ["Pu", "3a", 0, 0, 0], ["I", "6c", 0, 0, 0.3405], ["I", "18f", 0.0087, 0.2532, 0.0857]], "relaxed_in": "r²SCAN+U (U = 1 eV on Pu)", "starting_structure": "a calculated one from the Alexandria database"}, "values": {"magnetic_order": "ferromagnetic", "kind_of_order_is_decided_in_this_method": false, "net_moment_μB_per_formula_unit": 6.0, "magnetisation_T": 0.096, "site_moments_μB": {"Pu": 5.71}, "with_spin_orbit": {"sizes_of_spin_moments_μB": {"Pu": 5.55}, "net_spin_moment_μB_per_formula_unit": 5.87}, "without_it_on_the_same_k_points": {"sizes_of_spin_moments_μB": {"Pu": 5.71}, "net_spin_moment_μB_per_formula_unit": 6.0}, "list_of_orders": [{"order": "spins opposed in all of the Pu–Pu pairs at 9.53 Å", "energy_meV_per_magnetic_atom": -0.1}, {"order": "spins opposed in 2/3 of the Pu–Pu pairs at 9.53 Å", "energy_meV_per_magnetic_atom": 0.0}, {"order": "spins opposed in 1/3 of the Pu–Pu pairs at 9.53 Å", "energy_meV_per_magnetic_atom": 0.0}, {"order": "parallel spins", "energy_meV_per_magnetic_atom": 0}]}, "ground_state": {"method": "r²SCAN+U", "program": "dft", "energy_above_hull_meV_per_atom": 17}, "notes_on_the_results": {"notes": ["By their coarse meshes of k-points, the list's energies can be several meV off.", "The magnetic order is undecided, since the lowest states are too close to rank with confidence. One of them has opposed spins and no net moment, and the values are for another. The spins lie 9.5 Å or more apart and hardly couple, so they would be paramagnetic at all but the lowest temperatures.", "This is the lowest state found from four collinear starts. The list's distances and energies, per Pu, are from rougher runs with fewer k-points, on the structure relaxed from parallel spins. With the full k-points, and relaxed only where that promised a gain, the best other state lies 0.1 meV per Pu higher. The gap depends on the order: in r²SCAN+U and on the same k-points, another state, with opposed spins and no net moment, has a gap that is 0.06 eV wider.", "The electrons with a U may settle in several states, and this is the lowest that a search found in this cell."]}}